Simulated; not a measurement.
{"formula": "LuNiSi3", "space_group": "Cmmm", "property": "sound speeds, the Debye temperature, and rough estimates of the thermal conductivity", "method": {"name": "Christoffel's equation for sound, starting from the crystal as relaxed in LAK", "program": "VASP 6.6.1", "run_in": "LAK", "by_quantity": ["Debye temperature, longitudinal speed of sound, transverse speed of sound: LAK, from the elastic constants"], "in_general": "The elastic constants, from strained cells in the ground state's own method, give the speeds and the Debye temperature. Cahill's model gives the conductivity of a glass, and Slack's formula a rough one for the crystal, with no scattering calculated and the anharmonicity guessed from Poisson's ratio. In our test on 51 measured crystals, with r²SCAN's elastic constants, Slack's was typically off by a factor of 2.6, either way. The ground state's own program gives the stresses. Our own scripts fit the elastic constants to them, and apply the published formulas."}, "caution": "Some of these results are doubtful; see the notes after them.", "values": {"longitudinal_sound_speed_of_a_polycrystal_in_km/s": 6.19, "shear_sound_speed_of_a_polycrystal_in_km/s": 3.73, "Debye_mean_of_the_sound_speeds_in_km/s": 4.11, "highest_sound_speed_in_any_direction_in_km/s": 6.96, "lowest_sound_speed_in_any_direction_in_km/s": 3.44, "acoustic_impedance_of_a_polycrystal_in_MRayl": 41.2, "Debye_temperature_from_the_elastic_constants_in_K": 487, "least_lattice_thermal_conductivity_at_300_K_by_Cahill's_model_in_W/(m_K)": 1.03, "lattice_thermal_conductivity_at_300_K_by_Slack's_formula_in_W/(m_K)": null}, "structure": {"cell": {"a": 3.894, "b": 20.876, "c": 3.903}, "sites": [["Lu", "4i", 0, 0.1693, 0], ["Ni", "4j", 0, 0.3887, 0.5], ["Si", "4i", 0, 0.4438, 0], ["Si", "4j", 0, 0.0563, 0.5], ["Si", "4j", 0, 0.2814, 0.5]], "relaxed_in": "LAK", "starting_structure": "a calculated one, made by putting other elements into a structure from the Materials Project or the Crystallography Open Database and relaxing it with the learned potential PET-OMat"}, "notes_on_the_results": {"notes": ["Sound, from the elastic constants by VASP's LAK: in a polycrystal 6.19 km/s lengthwise and 3.73 in shear, from a bulk modulus of 132 GPa, a shear modulus of 92.4 GPa and a density of 6.66 g/cm³. Its acoustic impedance is 41.2 MRayl.", "The three waves' speeds in km/s are 6.17, 3.94 and 3.44 along a; 6.96, 3.94 and 3.59 along b; 5.81, 3.59 and 3.44 along c. Over all directions they range from 3.44 to 6.96.", "Debye temperature: 487 K, from a mean speed of 4.11 km/s, which is over the single crystal's directions and weights the slowest waves most.", "Cahill's model gives 1.03 W/(m K) at 300 K for the conductivity that its lattice would have as a glass, which is roughly the least that it could have.", "In LAK it is a metal, whose electrons carry and scatter heat, so Slack's estimate is left out.", "A strain moves atoms by up to 0.10 Å, so a constant may depend on the strain's size."]}, "run_times": {"this_calculation": ["The learned potential PET-OMat, finite-difference Hessian to precondition DFT's relaxation, 7 runs (10 atoms): 7 to 11 s each on 4 vCPUs, summing to 57 s.", "VASP, LAK relaxation in a fixed cell for the elastic constants, 7 runs (10 atoms, 15×15×15 k-mesh): from 30 min (3 steps) to 3.7 h (10 steps) on 32 vCPUs, summing to 15 h.", "VASP, LAK single point for the elastic constants (10 atoms, 15×15×15 k-mesh): 32 min on 16 vCPUs (AMD EPYC).", "Together these used 504 vCPU-hours."]}}